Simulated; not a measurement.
{"formula": "SiO2", "space_group": "C2/m", "property": "dielectric response", "method": {"name": "r²SCAN perturbation theory, at 0 K", "program": "dft", "known_error": "In our tests against measurements, in r²SCAN, electronic permittivities of main-group and closed-shell compounds were typically 4% too high (65 crystals)."}, "notes": ["The indices and the reflectance, at normal incidence, hold well below the gap and above the vibrations, and the polarisability is by Clausius and Mossotti's relation. A single permittivity is a mean over directions, and the single index and the reflectance follow from the mean electronic permittivity. The principal indices are listed lowest first, and the birefringence is their spread.", "Tensors have x along a and y in the plane of a and b, and a Born tensor is that of the atom at its site's listed position, with a row for each direction of the field. An element's sites are numbered in the structure's order.", "The listed frequencies are harmonic, at Γ and transverse, with each degenerate set given once, and a negative one is imaginary. Stability away from Γ wasn't calculated.", "The remaining notes are on the crystal's structure and ground state.", "The gap in r²SCAN is typically 20 to 30% too narrow, by our tests."], "caution": "The crystal's structure or ground state is in some doubt; see the notes after the results.", "values": {"static_permittivity": null, "electronic_permittivity": 2.02, "ionic_permittivity": null, "refractive_index": 1.42, "principal_refractive_indices": [1.416, 1.416, 1.43], "birefringence": 0.014, "reflectance_below_the_gap": 0.03, "electronic_polarisability_Å3_per_formula_unit": 2.99, "static_permittivity_tensor": null, "electronic_permittivity_tensor": [[2.0, 0, 0], [0, 2.0, 0], [0, 0, 2.04]], "born_charges_e": [{"site": "Si1", "mean": 3.29, "tensor": [[2.76, 0, 0.03], [0, 3.4, 0], [0.11, 0, 3.7]]}, {"site": "Si2", "mean": 3.23, "tensor": [[3.4, -0.15, 0.14], [-0.21, 2.91, -0.08], [-0.08, 0.25, 3.4]]}, {"site": "Si3", "mean": 3.32, "tensor": [[2.85, 0.33, -0.02], [0.31, 3.91, -0.42], [0.01, 0.25, 3.2]]}, {"site": "Si4", "mean": 3.45, "tensor": [[3.83, 0.11, 0.03], [0.35, 3.21, 0.07], [-0.04, -0.06, 3.32]]}, {"site": "Si5", "mean": 3.27, "tensor": [[3.09, 0.21, -0.27], [-0.01, 3.13, 0.07], [-0.06, 0.19, 3.6]]}, {"site": "Si6", "mean": 3.28, "tensor": [[3.35, 0.15, 0.19], [0.33, 3.08, -0.13], [0.15, -0.01, 3.4]]}, {"site": "O1", "mean": -1.61, "tensor": [[-1.78, 0, 0.72], [0, -1.32, 0], [0.86, 0, -1.72]]}, {"site": "O2", "mean": -1.67, "tensor": [[-1.05, 0, -0.03], [0, -0.95, 0], [0.13, 0, -3.01]]}, {"site": "O3", "mean": -1.72, "tensor": [[-3.17, 0, -0.28], [0, -1.01, 0], [-0.22, 0, -0.99]]}, {"site": "O4", "mean": -1.71, "tensor": [[-0.93, 0, 0.01], [0, -3.2, 0], [0, 0, -1.0]]}, {"site": "O5", "mean": -1.65, "tensor": [[-1.01, 0.14, -0.44], [0.25, -1.48, 0.68], [-0.57, 0.49, -2.45]]}, {"site": "O6", "mean": -1.61, "tensor": [[-1.65, 0.68, -0.26], [0.68, -1.9, 0.32], [-0.34, 0.45, -1.27]]}, {"site": "O7", "mean": -1.61, "tensor": [[-1.83, -0.87, -0.26], [-0.8, -1.79, -0.29], [-0.22, -0.26, -1.22]]}, {"site": "O8", "mean": -1.63, "tensor": [[-1.54, -0.76, 0.42], [-0.79, -1.93, 0.48], [0.42, 0.48, -1.42]]}, {"site": "O9", "mean": -1.62, "tensor": [[-2.55, 0.42, 0.38], [0.33, -1.12, -0.09], [0.41, -0.13, -1.19]]}, {"site": "O10", "mean": -1.69, "tensor": [[-1.15, 0.13, -0.2], [0.05, -1.97, 0.93], [-0.17, 1.02, -1.95]]}, {"site": "O11", "mean": -1.63, "tensor": [[-1.27, -0.33, -0.46], [-0.29, -1.28, -0.56], [-0.48, -0.7, -2.34]]}, {"site": "O12", "mean": -1.7, "tensor": [[-1.55, 0.24, 0.84], [0.19, -1.12, -0.48], [0.84, -0.53, -2.44]]}, {"site": "O13", "mean": -1.7, "tensor": [[-1.87, -0.99, -0.32], [-1.06, -2.11, -0.35], [-0.32, -0.37, -1.13]]}], "infrared_active_frequencies_cm-1": [-16, 44, 49, 54, 89, 92, 108, 116, 131, 132, 138, 156, 160, 172, 187, 187, 217, 241, 251, 263, 268, 269, 275, 281, 289, 303, 304, 309, 315, 323, 327, 333, 343, 359, 359, 366, 369, 376, 383, 386, 394, 400, 410, 416, 419, 424, 429, 432, 441, 446, 461, 466, 489, 526, 545, 554, 556, 601, 615, 636, 688, 713, 734, 775, 781, 782, 786, 787, 792, 793, 805, 810, 818, 821, 1073, 1089, 1091, 1096, 1098, 1106, 1106, 1108, 1112, 1115, 1118, 1183, 1185, 1198, 1201, 1209, 1215, 1222, 1225, 1232, 1235, 1252], "permittivity_that_each_adds": null, "other_optical_frequencies_cm-1": [-34, -20, 32, 41, 50, 76, 81, 90, 98, 113, 121, 125, 135, 140, 151, 157, 169, 196, 203, 213, 218, 246, 248, 255, 266, 273, 287, 287, 296, 310, 316, 318, 321, 335, 336, 345, 353, 360, 361, 365, 379, 385, 389, 394, 395, 404, 406, 412, 421, 421, 426, 447, 449, 459, 461, 475, 520, 551, 573, 595, 613, 630, 679, 684, 712, 727, 770, 777, 783, 786, 788, 792, 798, 801, 808, 819, 831, 1068, 1076, 1091, 1095, 1099, 1100, 1104, 1105, 1111, 1116, 1116, 1118, 1171, 1200, 1204, 1205, 1220, 1220, 1228, 1233, 1251, 1269], "highest_polar_longitudinal_frequency_cm-1": 1273}, "measured": ["Measured on SiO2 (phase not stated): electronic permittivity 2.3 (square of refractive index).", "Measured on SiO2 (amorphous): electronic permittivity 2.13 (293 K, square of refractive index).", "Measured on SiO2 (amorphous): electronic permittivity 2.25.", "Measured on SiO2 (rutile (stishovite), P42/mnm): highest zone-centre phonon 967 cm⁻¹ (Raman scattering).", "Measured on SiO2 (amorphous): refractive index 1.46 (infrared).", "Measured on SiO2 (amorphous, fused silica glass): refractive index 1.458 (at 589 nm).", "Measured on SiO2 (quartz, P3121): refractive index 1.5442 (at 589 nm, 293 K).", "Measured on SiO2 (quartz, P3121): size of the birefringence 0.0091 (single crystal, at 589 nm, positive uniaxial).", "Measured on SiO2 (quartz, P3121): size of the birefringence 0.009 (amethyst quartz).", "Measured on SiO2 (quartz (amethyst), P3121): size of the birefringence 0.009 (single crystal)."], "structure": {"cell": {"a": 9.624, "b": 30.754, "c": 7.356, "beta": 91.68}, "sites": [["Si", "4g", 0, 0.0808, 0], ["Si", "8j", 0.0089, 0.2294, 0.2857], ["Si", "8j", 0.1208, 0.0496, 0.3689], ["Si", "8j", 0.1602, 0.378, 0.5269], ["Si", "8j", 0.1898, 0.1525, 0.8323], ["Si", "8j", 0.1967, 0.3014, 0.8208], ["O", "4h", 0, 0.0666, 0.5], ["O", "4h", 0, 0.2384, 0.5], ["O", "4h", 0, 0.3921, 0.5], ["O", "4i", 0.1624, 0, 0.419], ["O", "8j", 0.0643, 0.0507, 0.1605], ["O", "8j", 0.0635, 0.1835, 0.7638], ["O", "8j", 0.0654, 0.2691, 0.8203], ["O", "8j", 0.1241, 0.1101, 0.9241], ["O", "8j", 0.1684, 0.2272, 0.2272], ["O", "8j", 0.174, 0.339, 0.6715], ["O", "8j", 0.2127, 0.3225, 0.0204], ["O", "8j", 0.2178, 0.3617, 0.3354], ["O", "8j", 0.2458, 0.4196, 0.6018]], "relaxed_in": "r²SCAN", "starting_structure": "a calculated one from the Materials Project"}, "ground_state": {"method": "r²SCAN", "program": "dft", "energy_above_hull_meV_per_atom": 15, "magnetic_order": "none"}, "notes_on_the_results": {"notes": ["The static permittivity is too unsure to count as a result. A vibration at Γ is imaginary, at 34i cm⁻¹, so in r²SCAN the crystal would distort, unless zero-point motion or heat holds it. The ions' response holds only at a minimum. Moving the atoms along the vibration at 34i cm⁻¹ would lower the space group to P-1. From the electrons and the real vibrations alone, the static permittivity would be 3.43 along b, and from 3.47 to 3.73 in the plane of a and c, with a mean of 3.54.", "The lowest optical vibration's kinetic energy is 84% O and 16% Si, and the highest one's 75% O and 25% Si.", "By site, the lowest vibration's kinetic energy is 21% O9, 19% O2 and 13% O11.", "The structure's symmetry forbids piezoelectricity.", "The remaining notes are on the crystal's structure and ground state.", "The crystal lies 15 meV per atom above another structure of this formula, a measured one (COD 9005017) in space group P3_221."]}, "run_times": {"this_property": ["r²SCAN DFPT Γ-point phonons, permittivity and Born charges with their ground state (66 atoms, 10 k-points, further k-points of its own for the field's response): 13 min on 16 vCPUs (Intel Xeon)."]}}